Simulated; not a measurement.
{"formula": "La2Co2Ni", "space_group": "C2/m", "property": "electric field gradients and quadrupole couplings", "method": {"name": "r²SCAN", "program": "our DFT code", "known_error": "In our tests on 74 crystals, none a known magnet or with a U, 83 quadrupole couplings lay typically 10% from the measured ones, but small ones can be far off, and in four salts with nearly degenerate d orbitals Fe's Mössbauer splittings were mostly 1.6 to 3 times too large."}, "notes": ["The gradients are for atoms at rest. Vzz is the tensor's principal value of largest size. A coupling is the size of eQVzz/h, for the isotope's tabulated quadrupole moment Q (Stone, IAEA, INDC(NDS)-0833, 2021). A site's number counts its element's sites in the structure's order.", "The gradients are those of the magnetic state, whose order, uneven filling of the orbitals or slight distortion can give a site a gradient or an asymmetry that the structure's symmetry forbids. Where it makes a site's atoms differ, the largest is given. An NQR line leaves out the hyperfine field of that order, which would split it.", "The remaining notes are on the crystal's structure and ground state.", "r²SCAN puts the magnetic metals Cr, Fe and Co too low in energy beside many of their compounds, so one that has been made can seem unstable, most of all where that element is among its competing phases.", "r²SCAN can give a metal moments that are too large, or that the real one lacks, and can choose the wrong order."], "caution": "Some of these results are doubtful; see the notes after them.", "structure": {"cell": {"a": 10.147, "b": 4.727, "c": 9.12, "beta": 116.54}, "sites": [["La", "4i", 0.3069, 0, 0.3987], ["La", "4i", 0.3189, 0, 0.9138], ["Co", "8j", 0.0014, 0.2469, 0.7383], ["Ni", "2a", 0, 0, 0], ["Ni", "2c", 0, 0, 0.5]], "relaxed_in": "r²SCAN", "starting_structure": "a guess, made by putting other elements into a known structure and scaling its cell"}, "values": {"sites": {"La1": {"Vzz_1e21_V_per_m2": -9.48, "asymmetry": 0.91, "isotope": "139La", "quadrupole_coupling_size_MHz": 47.2, "highest_NQR_line_MHz": 9.23}, "La2": {"Vzz_1e21_V_per_m2": 8.5, "asymmetry": 0.2, "isotope": "139La", "quadrupole_coupling_size_MHz": 42.3, "highest_NQR_line_MHz": 9.04}, "Co": {"Vzz_1e21_V_per_m2": -2.93, "asymmetry": 0.88, "Vzz_axis": "at 79° to its shortest bond (to Co)", "isotope": "59Co", "quadrupole_coupling_size_MHz": 29.8, "highest_NQR_line_MHz": 5.86}, "Ni1": {"Vzz_1e21_V_per_m2": -7.3, "asymmetry": 0.41, "isotope": "61Ni", "quadrupole_coupling_size_MHz": 28.6, "highest_NQR_line_MHz": 14.7}, "Ni2": {"Vzz_1e21_V_per_m2": 3.55, "asymmetry": 0.1, "isotope": "61Ni", "quadrupole_coupling_size_MHz": 13.9, "highest_NQR_line_MHz": 6.96}}}, "ground_state": {"method": "r²SCAN", "program": "our DFT code", "energy_above_hull_meV_per_atom": 68, "magnetic_order": "antiferromagnetic"}, "notes_on_the_results": {"notes": ["By Löwdin's projections, Co's d orbitals hold 7.79 electrons, and dxy + dx²−y² − (dxz + dyz)/2 − dz² is −0.04, with z along the axis of Vzz. These counts move charge from anions to cations, so they compare only between sites with like neighbours, and to about 0.03 electron. A positive imbalance makes Vzz more positive, but uneven p orbitals, which aren't counted, often outweigh it.", "The gradient at Ni1 and Ni2 is less sure than the known error says. In our repeats of gradients over 0.3 × 10²¹ V/m² that passed our other checks, our DFT code's and VASP's sizes differed by over a quarter at 17 of 48 sites of Ni and 12 of 44 of Ir, against 4% of all others.", "At La1, La2, Ni1 and Ni2, a coarser mesh of k-points may change the gradient by up to a quarter, or by 0.04 × 10²¹ V/m² where it is small.", "Where the asymmetry is near 1, Vzz's sign and axis say little.", "The remaining notes are on the crystal's structure and ground state.", "The crystal's relaxation began in space group Immm with 5 atoms in the primitive cell, and didn't keep that symmetry.", "The pattern of the opposed spins is in doubt, since the order that was lowest in rougher runs seems to lack a change of structure by which the ground state gained."]}, "run_times": {"this_property": ["Our DFT code, r²SCAN single point with electric field gradients, 2 runs (20 atoms, spin-polarised): 2.8 min (540 k-points) and 4.0 min (240 k-points) on 16 vCPUs.", "Our DFT code, r²SCAN single point (20 atoms, 256 k-points, spin-polarised): 2.7 min on 16 vCPUs (Intel Xeon).", "Together these used 2.5 vCPU-hours."]}}